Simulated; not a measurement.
{"formula": "Ca2LaPt", "space_group": "Pnma", "property": "orbital make-up of the electronic states", "method": {"name": "r²SCAN, with Löwdin's projections of the states", "program": "our DFT code", "known_error": "In our tests on 61 crystals, our DFT code and VASP agreed within 0.05 eV on a centre and 1 point on a share nine times in ten, but another choice of orbitals often changes a share by 10 to 60% of itself, and typically moves a centre by 0.1 eV, or by 0.3 for an early metal's d and 0.7 for a metal's p."}, "notes": ["Our DFT code projects the states on free atoms' orbitals, made orthogonal by Löwdin's method, and our own script averages over energy, so counts and shares are approximate.", "A shell's centre is the mean energy of the middle 80% of its filled states, over all its element's atoms, and its marks are the means around their 10% and 90% points. Its count includes its share of the bonds, so a formally empty shell has one too.", "Energies are from the Fermi level, and states are counted down to −12 eV, or −17 for La 5d. A shell may have gaps between its marks, so its centre is a mean and needn't be a level. Weight in a distant band can pull a mark far out, and the centre too.", "Densities of states are of both spins, and are converged to about 5%, except beside narrow peaks and in dips. Those at the Fermi level are averaged over about 0.1 eV, so beside a steep edge they take in its tail.", "The rest of the states lies in shells that aren't named, such as most elements' outer s, or in no orbital, as between the atoms. Most metals' empty p shells aren't projected on, so their neighbours' counts and shares take in part of that weight.", "The empty d shell of Ca is projected on for the shares, and not for the counts.", "The d shells of Ca and La are wide enough to take in part of the neighbours' states, so their weight in the filled states and at the Fermi level can be too high.", "The f shell of La is empty in the free atom, so its count is mixed in from other states, and its weight in the filled states and at the Fermi level depends much on the projection.", "These states are calculated without spin–orbit coupling, which would split Pt 5d."], "caution": "The crystal's structure or ground state is in some doubt; see the notes after the results.", "values": {"filled_shells": {"La 5d": {"electrons_per_atom": 2.5, "centre_eV": -1.56, "lower_mark_eV": -3.9, "upper_mark_eV": -0.2}, "La 4f": {"electrons_per_atom": 0.1, "centre_eV": -2.39, "lower_mark_eV": -3.7, "upper_mark_eV": -0.2}, "Pt 5d": {"electrons_per_atom": 9.2, "centre_eV": -3.43, "lower_mark_eV": -3.8, "upper_mark_eV": -3.1}}, "states_at_the_fermi_level_per_eV_per_atom": 0.89, "mean_states_per_eV_per_atom_in_ranges_from_the_fermi_level": {"−1.5 to 0 eV": 0.62, "−0.3 to 0 eV": 0.77, "0 to 0.3 eV": 1.08, "0 to 1.5 eV": 1.24}, "shares_at_the_fermi_level_percent": {"La 5d": 45, "Ca 3d": 27, "Pt 5d": 3, "La 4f": 2, "the rest": 21}, "states_at_the_fermi_level_per_eV_per_atom_of_its_element": {"Ca 3d": 0.49, "La 5d": 1.6, "La 4f": 0.088, "Pt 5d": 0.12}}, "structure": {"cell": {"a": 7.649, "b": 9.935, "c": 6.641}, "sites": [["Ca", "8d", 0.1711, 0.0684, 0.167], ["La", "4c", 0.047, 0.25, 0.6443], ["Pt", "4c", 0.3786, 0.25, 0.4596]], "relaxed_in": "r²SCAN", "starting_structure": "a calculated one from the Alexandria database"}, "ground_state": {"method": "r²SCAN", "program": "our DFT code", "energy_above_hull_meV_per_atom": 44, "magnetic_order": "ferromagnetic", "kind_of_order_is_decided_in_this_method": false}, "notes_on_the_results": {"notes": ["Within 1.5 eV of the Fermi level the density of states, per eV and atom and averaged over about 0.1 eV, is highest (1.88) at +1.45 eV. Within 1.5 eV of the Fermi level it is lowest (0.42) at −0.95 eV.", "The remaining notes are on the crystal's structure and ground state.", "The magnetic order is undecided, since a rougher run with opposed spins, which are slight within the atomic spheres, ended near or below parallel spins and wasn't followed up. DFT often gives a metal weak moments that the real one lacks, so this one's may not be real."]}, "run_times": {"this_property": ["Our DFT code, r²SCAN single point with density of states, 2 runs (16 atoms, 120 k-points, 630-point k-mesh for the density of states, spin-polarised): 3.9 to 4.8 min each on 16 vCPUs (Intel Xeon).", "Of these, the runs added for the analysis of the shells (methods run: r²SCAN) used 77 vCPU-minutes.", "Of these, the runs added for the analysis of the Fermi level (methods run: r²SCAN) used 63 vCPU-minutes.", "A calculation may also rest on runs that weren't added for it."]}}